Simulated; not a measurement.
{"formula": "Na(O2)2", "space_group": "P4/mbm", "property": "refractive index and optical absorption", "method": {"name": "r²SCAN by independent particles, moved to HSE06's gap, without excitons, local fields, phonons or spin–orbit coupling", "program": "dft", "known_error": "We have no test on magnets, and in our tests on 54 other crystals with direct gaps over 1.2 eV, it missed the refractive index measured below the gap by 3% on average."}, "notes": ["The onsets share the error of HSE06's gap. We have no test on such magnets, and in our tests on 44 magnetic insulators of 3d metals HSE06 missed the measured gap by 0.7 eV on average.", "The remaining notes are on the crystal's structure and ground state.", "Where the moments lie on non-metals, the gap in r²SCAN can be far narrower than a hybrid functional's.", "r²SCAN can choose the wrong magnetic order, or give one to a crystal that really has none."], "caution": "Some of these results are doubtful; see the notes after them.", "values": {"refractive_index_at_long_wavelengths": 2.16, "electronic_permittivity": 5.01, "refractive_index_at_589_nm": 2.22, "refractive_index_at_589_nm_by_polarisation": {"across c": 2.38, "along c": 1.85}, "birefringence_at_long_wavelengths": 1.224, "birefringence_at_589_nm": 1.067, "abbe_number": null, "onset_of_direct_absorption_at_1_per_μm_eV": 1.45, "onset_above_band_gap_eV": 0.06, "onset_of_direct_absorption_at_10_per_μm_eV": 1.52, "direct_absorption_at_589_nm_per_μm": 13, "efficiency_of_an_ideal_solar_cell_0.5_μm_thick_by_direct_absorption_percent": 30.9}, "structure": {"cell": {"a": 5.586, "c": 4.098}, "sites": [["Na", "2a", 0, 0, 0], ["O", "8k", 0.2139, 0.7139, 0.3467]], "relaxed_in": "r²SCAN", "starting_structure": "a calculated one from the Alexandria database"}, "ground_state": {"method": "r²SCAN", "program": "dft", "energy_above_hull_meV_per_atom": 0, "magnetic_order": "antiferromagnetic"}, "notes_on_the_results": {"notes": ["Every transition is moved up by 0.74 eV, which makes the least direct gap 1.45 eV, as in HSE06. The band gap in HSE06 is 1.39 eV, and without phonons nothing is absorbed between the two.", "The transition across r²SCAN's least direct gap is weak: its Kane energy 2|p|²/m is 0.07 eV, as a mean over polarisations (0.11 across c and 0.00 along c). No transition at that point up to 3.0 eV higher has a mean Kane energy of 1 eV. But absorption is strong just above that gap, so the transition across the least direct gap doesn't describe the edge.", "Some polarisation reaches 1 per μm at 1.45 eV, and at 1.59 eV all of them do, a spread of 0.14 eV. By axis, it is first reached at 1.45 eV across c and 1.59 eV along c.", "Up to 8 eV, the mean ε₂, smoothed by 0.1 eV, has peaks of 16 at 1.6 eV, 4.6 at 2.2 eV, 2.5 at 3.6 eV and 10 at 7.3 eV.", "Light of 589 nm lies above the direct gap, so the index there is the real part of a complex one, which we haven't tested and which can change fast with the wavelength. The mean index doesn't rise from 656 nm to 486, where it is 1.30 and 1.21, so it has no Abbe number.", "The mean indices, the absorption, its onsets and the efficiency are from n and k averaged over the three principal polarisations, whose permittivities are the eigenvalues of the complex tensor. The electronic permittivity is the mean of those eigenvalues in the static limit, and so needn't be the mean index squared. At 589 nm the three polarisations have indices of 1.85, 1.89 and 2.92, and coefficients 4πk/λ of 0.05, 0.20 and 38 per μm. The calculated state has less symmetry than the space group, so the principal polarisations aren't those that the space group singles out, and this spectrum is that of one domain. A figure across c is from ε averaged over that plane. The onsets that are given for single polarisations are for linear ones, which needn't be these. Where the polarisations differ much, a real film or powder can be far from their mean, depending on its grains' size and orientation.", "Sunlight (AM1.5G) offers 33.2 mA/cm² above the band gap of 1.39 eV, of which a film 500 nm thick on a mirror, with no reflection at its front, absorbs 30.7 by direct transitions. With only the radiative loss of a perfect absorber with that gap, a film's efficiency would be 30.9%. That is as uncertain as the absorption near the edge.", "At photon energies where a polarisation has a negative ε₁ and an ε₂ under 0.05, it reflects light and hardly absorbs it, so its k counts as zero in the absorption, the onsets and the efficiency.", "The shift exceeds the gap that it corrects, so the strength of the absorption near the edge is uncertain. Where that absorption is strong, the index is uncertain too, even at long wavelengths. In a magnet one shift for all transitions is crude, and those within an ion's own shell, which colour many such crystals, are missing. Its magnetic order, with its orbitals, has less symmetry than the given structure, and so adds to any difference between polarisations. Domains, or warmth, would average that part out. Local fields, which are strong in a molecule or a molecular ion, would lower the index most along its bonds, and can halve the birefringence.", "The order of its spins splits polarisations that the given structure makes alike, so the spread of the onsets is unsure, and the birefringence may owe something to that order.", "The remaining notes are on the crystal's structure and ground state.", "In its magnetic order, a distortion strains the crystal by up to 1.8% and shifts atoms by up to 0.09 Å, which is averaged out in the structure that is given."]}, "run_times": {"this_property": ["HSE06 single point with band energies (20 atoms, 36 k-points, bands at 8 k-points, spin-polarised): 41 s on 16 vCPUs (AMD EPYC).", "r²SCAN single point with independent-particle optics (20 atoms, 384 k-points, 192-point k-mesh for the optics, 123 bands, k·p interpolation between the k-points, spin-polarised): 48 s on 16 vCPUs (AMD EPYC).", "r²SCAN single point with independent-particle optics (20 atoms, 384 k-points, 1 k-point for the optics, 26 empty bands, spin-polarised): 32 s on 16 vCPUs (AMD EPYC).", "Together these used 32 vCPU-minutes."]}}